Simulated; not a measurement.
{"material": "amorphous SiO₂/largely crystalline HfO₂ with an oxide layer of 75% Zr and 25% La", "family": "dipole layers between amorphous silica and largely crystalline hafnia", "design": {"dopant": "La", "codopant": "Zr", "share": 75}, "added_cations_1e14_per_cm2": {"La": 1.81, "Zr": 5.44}, "method": "Learned potentials made this structure. NEP89 quenched the two films, and PET-MAD relaxed them, and then, with every mass set to 25 u, melted the middle of the stack at 5000 K, held it at 3200 K for 4.5 ps, cooled it to 1400 K in 9 ps and then to 100 K, and relaxed it. r²SCAN at 500 eV (PAW, Γ point, dipole correction) then relaxed it for up to 12 steps, towards 0.12 eV/Å. Atoms tagged 0 stayed where the potentials put them, and those tagged 2 moved as one body. The undoped stacks' and crystalline oxides' values were calculated beforehand in the DFT code, with the same PAW files. A threshold shift is the vacuum step of a blank, which is the same stack with a layer of HfO₂, less this stack's.", "check_against_measurements": "This method missed its check: for six elements, differences between mean shifts were 0.32 V off, where 0.25 was allowed and predicting no change gives 0.44. That supports a large change's direction, and not its size. The other quantities are unchecked. No measured shift was compared for Zr.", "limits": "There is no silicon channel, gate metal or fixed charge, and the layer was put at the interface by hand. The potentials have no explicit long-range electrostatics. PET-MAD's energies favour large dipoles more than r²SCAN's do, so it probably exaggerates differences between layers. The slab's free faces can set its gap. The melt's height is fixed by an assumed volume for each oxide, which the added thickness mostly repeats.", "note": "This is one small glass. Its step scatters from glass to glass by 0.6 to 1.2 V, depending on the layer, so only the mean of many is a prediction. A state's shares are as the DFT code divides it among the atoms, and another division would give other shares.", "zero_of_the_shifts": "The blank only adds HfO₂ to HfO₂, which should shift nothing, yet its vacuum step lies 0.26 ± 0.05 V from that of the stack with no layer, for an unknown cause. So the zero of these shifts is unsure by about that much, and those from the blank were mostly more negative than the measured ones. This layer's mean shift is negative from the blank and positive from the stack with no layer, so the calculation doesn't show which way it moves a threshold.", "threshold_shift_of_all_cells_V": {"mean": -0.254, "standard_error": 0.067, "cells": 128, "mean_from_the_stack_with_no_layer": 0.01}, "r2SCAN": {"vacuum_step_hafnia_less_silica_eV": -2.089, "slab_gap_eV": 3.865, "highest_filled_state_shares": {"Si": 0.03, "O": 0.94, "Hf": 0.0, "Zr": 0.0, "La": 0.02}, "lowest_empty_state_shares": {"Si": 0.01, "O": 0.37, "Hf": 0.25, "Zr": 0.37, "La": 0.0}, "threshold_shift_V": 0.248, "largest_force_left_eV_per_angstrom": 0.103, "dopants": {"La": {"effective_coordination_number": 3.83, "oxygen_bond_angstrom": 2.337, "share_of_its_oxygens_on_Si": 0.75, "share_of_its_oxygens_on_Hf": 0.12}, "Zr": {"effective_coordination_number": 5.66, "oxygen_bond_angstrom": 2.11, "share_of_its_oxygens_on_Si": 0.35, "share_of_its_oxygens_on_Hf": 0.58}}, "Si_O_Si_bridges": 41, "oxygens_on_one_Si": 14, "O_O_bonds": 0}, "structure_from_the_learned_potentials": {"cell_angstrom": [10.5, 10.5, 29.0], "elements": "Si O O O O Si Si O O O Si O Si O O Si Si O Si Si O O O O O O O Si O O Si O O O O O O O Si O Si Si O O Si O Si O O O O Si O O O O Si O O O Si O O Si O O Si O O Si Si Si O O O O Hf O O Hf Hf O O O O O Hf O O O O O Hf O O O Hf O O O O O O Hf O O Hf Hf Hf O O O O O Hf O O Hf Hf Hf O O Hf O O Hf O O O O Hf Hf O O Hf O Hf O Hf Hf O Hf Hf O O O Zr O O O Zr Zr O Zr La O O O O O Zr La O O Zr O O", "tags": "11111010010010001101010101001101001111001001101010010010000111100101101111211121121112111212112221221111212212122111111222222121212211222212222211111111111111111111111", "positions_angstrom": [[4.998, 8.308, 13.227], [7.133, 2.676, 19.712], [3.248, 8.939, 10.485], [1.558, 1.668, 14.035], [2.901, 3.861, 12.201], [1.683, 9.349, 5.814], [9.579, 5.923, 9.3], [3.358, 4.165, 8.41], [4.925, 0.256, 5.572], [9.614, 6.209, 10.88], [9.61, 0.079, 5.998], [5.833, 0.377, 8.038], [3.82, 2.79, 11.412], [0.012, 7.313, 8.69], [5.95, 8.423, 5.242], [5.747, 9.278, 8.308], [8.949, 2.949, 9.632], [3.905, 1.445, 12.296], [7.364, 8.308, 6.086], [6.786, 3.201, 11.843], [2.105, 6.207, 7.657], [9.381, 5.131, 14.488], [8.967, 1.576, 5.82], [7.756, 3.547, 10.6], [4.511, 8.769, 7.363], [5.604, 8.623, 9.761], [7.072, 8.589, 7.67], [4.584, 9.181, 5.769], [9.801, 1.943, 10.529], [1.572, 10.216, 12.15], [1.116, 0.447, 8.119], [5.286, 3.541, 11.387], [8.209, 4.13, 6.51], [3.106, 8.949, 5.091], [0.959, 8.002, 11.148], [1.99, 10.007, 15.46], [7.04, 5.832, 16.62], [6.856, 1.633, 12.237], [8.014, 2.541, 6.742], [8.266, 6.064, 8.411], [9.316, 8.814, 15.65], [0.682, 6.831, 7.286], [0.907, 7.991, 6.207], [7.229, 4.079, 13.187], [6.812, 0.298, 13.185], [1.533, 2.036, 8.104], [8.324, 3.886, 14.375], [8.243, 2.182, 8.314], [1.594, 5.542, 10.237], [2.145, 10.183, 7.126], [6.48, 2.259, 6.335], [1.738, 9.361, 10.79], [10.131, 0.107, 7.556], [10.202, 5.732, 6.63], [4.812, 7.366, 11.906], [7.892, 6.78, 5.917], [8.597, 5.654, 6.861], [3.987, 2.076, 7.144], [8.492, 9.428, 5.679], [7.818, 8.623, 16.359], [0.677, 6.438, 11.274], [3.884, 6.472, 9.573], [9.838, 4.287, 9.15], [5.31, 1.259, 6.776], [0.48, 10.253, 5.12], [3.437, 2.214, 9.902], [3.064, 2.584, 8.342], [1.18, 10.26, 9.585], [8.173, 10.057, 12.848], [2.675, 5.5, 8.977], [4.37, 7.777, 10.392], [10.42, 6.363, 14.265], [2.045, 2.396, 18.066], [4.457, 9.188, 16.553], [2.066, 9.168, 22.095], [5.107, 2.282, 17.597], [5.412, 0.652, 16.371], [3.916, 1.185, 15.193], [9.064, 9.168, 22.094], [3.857, 9.144, 18.663], [2.12, 6.414, 19.698], [3.816, 8.842, 23.908], [9.522, 10.386, 15.257], [3.995, 6.579, 15.812], [0.358, 10.497, 20.282], [2.061, 1.196, 21.894], [0.307, 3.708, 18.227], [0.375, 5.19, 20.246], [0.01, 8.469, 16.722], [5.565, 3.916, 22.094], [5.426, 4.858, 18.35], [9.066, 3.92, 22.097], [5.432, 6.332, 19.776], [0.749, 6.027, 12.848], [3.814, 1.149, 23.848], [0.314, 6.401, 23.858], [3.816, 10.281, 22.377], [5.47, 10.411, 18.447], [7.315, 6.4, 23.853], [2.066, 3.92, 22.092], [0.53, 7.671, 19.892], [7.385, 0.059, 20.175], [3.793, 2.56, 19.832], [5.518, 1.519, 19.74], [0.318, 3.59, 23.907], [9.254, 5.206, 18.173], [5.565, 7.696, 23.484], [0.314, 10.283, 22.378], [7.416, 4.288, 17.824], [7.314, 3.59, 23.909], [7.318, 0.744, 17.158], [0.314, 8.844, 23.907], [9.063, 1.196, 21.897], [8.892, 2.736, 18.038], [3.682, 3.746, 18.074], [3.76, 5.193, 20.234], [2.334, 7.827, 17.93], [8.927, 1.495, 19.739], [9.268, 6.436, 19.805], [9.064, 7.696, 23.484], [9.066, 6.447, 21.9], [3.816, 6.4, 23.856], [5.564, 2.444, 23.483], [5.562, 1.195, 21.897], [0.314, 1.15, 23.85], [2.041, 1.281, 19.801], [7.313, 8.841, 23.908], [1.981, 5.008, 18.208], [5.563, 6.443, 21.9], [3.819, 7.674, 20.002], [9.065, 2.445, 23.483], [2.064, 7.697, 23.488], [2.099, 10.322, 18.328], [7.355, 5.609, 20.102], [0.315, 5.035, 22.385], [5.566, 9.166, 22.092], [3.816, 5.034, 22.382], [7.316, 1.149, 23.854], [0.338, 9.181, 18.601], [7.316, 5.032, 22.382], [2.064, 6.447, 21.903], [2.065, 2.445, 23.48], [7.316, 10.283, 22.38], [3.815, 3.591, 23.908], [9.099, 2.473, 14.143], [6.034, 7.632, 14.229], [5.877, 7.298, 16.189], [5.446, 9.86, 12.908], [9.381, 0.128, 18.221], [1.272, 6.423, 15.194], [8.853, 1.598, 16.117], [3.042, 0.22, 13.538], [3.754, 0.006, 20.267], [2.471, 8.091, 15.862], [2.982, 4.852, 14.208], [6.657, 0.767, 14.749], [3.486, 8.563, 13.85], [3.064, 3.544, 16.053], [7.708, 3.488, 15.876], [9.613, 7.764, 14.407], [1.983, 1.639, 15.959], [9.98, 0.924, 12.546], [0.196, 2.614, 16.405], [5.89, 7.844, 18.411], [7.447, 9.498, 18.311], [8.789, 8.203, 19.035], [0.245, 2.514, 19.835]]}, "structure_after_r2SCAN": {"cell_angstrom": [10.5, 10.5, 29.0], "elements": "Si O O O O Si Si O O O Si O Si O O Si Si O Si Si O O O O O O O Si O O Si O O O O O O O Si O Si Si O O Si O Si O O O O Si O O O O Si O O O Si O O Si O O Si O O Si Si Si O O O O Hf O O Hf Hf O O O O O Hf O O O O O Hf O O O Hf O O O O O O Hf O O Hf Hf Hf O O O O O Hf O O Hf Hf Hf O O Hf O O Hf O O O O Hf Hf O O Hf O Hf O Hf Hf O Hf Hf O O O Zr O O O Zr Zr O Zr La O O O O O Zr La O O Zr O O", "tags": "11111010010010001101010101001101001111001001101010010010000111100101101111211121121112111212112221221111212212122111111222222121212211222212222211111111111111111111111", "positions_angstrom": [[5.226, 8.157, 13.124], [7.424, 2.334, 19.667], [3.314, 8.841, 10.503], [1.914, 1.588, 14.045], [2.972, 3.72, 12.081], [1.683, 9.349, 5.814], [9.584, 5.928, 9.289], [3.358, 4.165, 8.41], [4.925, 0.256, 5.572], [9.632, 6.194, 10.872], [9.61, 0.079, 5.998], [5.833, 0.377, 8.038], [3.948, 2.678, 11.343], [0.012, 7.313, 8.69], [5.95, 8.423, 5.242], [5.747, 9.278, 8.308], [9.017, 2.947, 9.581], [4.091, 1.325, 12.202], [7.364, 8.308, 6.086], [6.912, 3.102, 11.826], [2.105, 6.207, 7.657], [9.589, 4.944, 14.455], [8.967, 1.576, 5.82], [7.862, 3.518, 10.599], [4.511, 8.769, 7.363], [5.648, 8.615, 9.753], [7.072, 8.589, 7.67], [4.584, 9.181, 5.769], [9.916, 1.928, 10.409], [1.719, 10.149, 12.126], [1.116, 0.447, 8.119], [5.403, 3.446, 11.397], [8.209, 4.13, 6.51], [3.106, 8.949, 5.091], [0.98, 7.967, 11.146], [2.22, 9.776, 15.309], [7.363, 5.634, 16.443], [7.009, 1.526, 12.172], [8.014, 2.541, 6.742], [8.266, 6.064, 8.411], [9.565, 8.64, 15.5], [0.682, 6.831, 7.286], [0.907, 7.991, 6.207], [7.397, 3.926, 13.188], [7.019, 0.15, 13.057], [1.533, 2.036, 8.104], [8.54, 3.7, 14.318], [8.243, 2.182, 8.314], [1.609, 5.516, 10.216], [2.145, 10.183, 7.126], [6.48, 2.259, 6.335], [1.808, 9.29, 10.761], [10.131, 0.107, 7.556], [10.202, 5.732, 6.63], [5.003, 7.239, 11.807], [7.892, 6.78, 5.917], [8.597, 5.654, 6.861], [3.987, 2.076, 7.144], [8.492, 9.428, 5.679], [8.082, 8.43, 16.215], [0.7, 6.399, 11.247], [3.924, 6.433, 9.532], [9.873, 4.299, 9.107], [5.31, 1.259, 6.776], [0.48, 10.253, 5.12], [3.531, 2.138, 9.845], [3.064, 2.584, 8.342], [1.227, 10.217, 9.579], [8.365, 9.931, 12.635], [2.675, 5.5, 8.977], [4.455, 7.704, 10.355], [10.6, 6.185, 14.193], [2.334, 2.157, 18.008], [4.721, 8.876, 16.403], [2.399, 8.793, 21.924], [5.359, 1.928, 17.53], [5.723, 0.369, 16.25], [4.209, 0.871, 15.123], [9.398, 8.793, 21.922], [4.17, 8.816, 18.502], [2.441, 6.109, 19.524], [4.15, 8.467, 23.736], [9.763, 10.205, 15.103], [4.234, 6.308, 15.6], [0.736, 10.116, 20.128], [2.395, 0.82, 21.722], [0.616, 3.44, 18.172], [0.689, 4.842, 20.068], [0.264, 8.266, 16.553], [5.898, 3.541, 21.922], [5.751, 4.58, 18.157], [9.399, 3.545, 21.926], [5.75, 6.016, 19.599], [0.858, 5.875, 12.763], [4.148, 0.774, 23.677], [0.647, 6.026, 23.687], [4.15, 9.906, 22.206], [5.796, 10.059, 18.28], [7.649, 6.025, 23.682], [2.4, 3.545, 21.921], [0.855, 7.346, 19.726], [7.704, -0.282, 20.031], [4.11, 2.216, 19.76], [5.828, 1.17, 19.582], [0.651, 3.215, 23.736], [9.636, 5.02, 17.968], [5.898, 7.32, 23.312], [0.648, 9.908, 22.207], [7.764, 4.145, 17.691], [7.647, 3.215, 23.738], [7.628, 0.538, 17.09], [0.648, 8.468, 23.736], [9.396, 0.821, 21.726], [9.18, 2.553, 17.978], [4.007, 3.443, 18.013], [4.087, 4.846, 20.042], [2.6, 7.568, 17.779], [9.197, 1.219, 19.598], [9.608, 6.164, 19.633], [9.398, 7.321, 23.313], [9.4, 6.072, 21.728], [4.15, 6.025, 23.684], [5.898, 2.069, 23.312], [5.896, 0.82, 21.726], [0.648, 0.775, 23.679], [2.353, 0.96, 19.655], [7.647, 8.466, 23.737], [2.303, 4.736, 18.049], [5.896, 6.068, 21.729], [4.133, 7.334, 19.836], [9.399, 2.07, 23.312], [2.398, 7.322, 23.316], [2.426, 10.077, 18.112], [7.693, 5.293, 19.861], [0.649, 4.66, 22.213], [5.9, 8.791, 21.92], [4.149, 4.658, 22.211], [7.649, 0.774, 23.683], [0.662, 8.886, 18.441], [7.649, 4.657, 22.21], [2.397, 6.072, 21.731], [2.399, 2.07, 23.308], [7.65, 9.908, 22.209], [4.148, 3.216, 23.736], [9.352, 2.317, 14.056], [6.3, 7.511, 14.105], [6.091, 7.025, 16.019], [5.637, 9.726, 12.81], [9.716, -0.117, 18.082], [1.462, 6.226, 15.102], [9.147, 1.393, 16.031], [3.284, 0.062, 13.434], [4.076, -0.358, 20.098], [2.741, 7.866, 15.685], [3.024, 4.46, 14.192], [6.948, 0.558, 14.642], [3.717, 8.393, 13.746], [3.415, 3.219, 16.024], [7.958, 3.247, 15.808], [9.801, 7.588, 14.261], [2.283, 1.327, 15.948], [10.134, 0.834, 12.37], [0.492, 2.343, 16.352], [6.183, 7.535, 18.256], [7.774, 9.218, 18.149], [9.127, 7.933, 18.885], [0.541, 2.161, 19.737]]}, "run_times": ["melt and quench of 2 cells with the learned potential PET-MAD, 64 runs (167 atoms): 2,457 to 5,868 s each on 4 vCPUs (AMD EPYC, Intel Xeon).", "r²SCAN relaxation, 128 runs (167 atoms): 83 to 925 s each on 16 vCPUs (AMD EPYC, Intel Xeon).", "HSE06 single point, 4 runs (167 atoms): 431 to 597 s each on 16 vCPUs (AMD EPYC)."]}